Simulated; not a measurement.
{"formula": "V(BF4)2", "space_group": "C2/m", "property": "band gap and magnetic moments under pressure", "method": {"name": "r²SCAN+U+rVV10 (U = 1 eV on V), from cells of slightly less and more volume with the shape and atoms relaxed, at 0 K", "program": "dft", "known_error": "In our tests of r²SCAN on nine mostly stiff crystals without moments, the gap's dE/d ln V was on average 1.0 eV from the measured one and its dE/dP 7 meV per GPa, though a soft crystal's error per GPa can be many times that, and those tests say nothing of a magnet's slopes."}, "notes": ["Its molecules, chains or layers are only weakly bound to one another, so the modulus, and any slope per GPa, is rough.", "The remaining notes are on the crystal's structure and ground state.", "In our tests on five chlorides and bromides, the gap in r²SCAN with a U was up to 1.5 eV too narrow. We have tested no fluoride, whose gap may be several eV too narrow.", "r²SCAN+U+rVV10 can choose the wrong magnetic order, or give one to a crystal that really has none."], "caution": "Some of these results are doubtful; see the notes after them.", "values": {"gap_slope_with_pressure_meV_per_GPa": -20.3, "gap_slope_with_log_volume_eV": 0.31, "least_direct_gap_slope_with_log_volume_eV": 0.24, "log_moment_slope_with_log_volume": 0.01, "hydrostatic_bulk_modulus_GPa": 15.5}, "structure": {"cell": {"a": 9.36, "b": 5.703, "c": 4.84, "beta": 102.56}, "sites": [["V", "2a", 0, 0, 0], ["B", "4i", 0.1997, 0, 0.6707], ["F", "4i", 0.1616, 0, 0.3708], ["F", "4i", 0.3462, 0, 0.7625], ["F", "8j", 0.13, 0.1951, 0.7719]], "relaxed_in": "r²SCAN+U+rVV10 (U = 1 eV on V)", "starting_structure": "a calculated one from the Alexandria database"}, "ground_state": {"method": "r²SCAN+U+rVV10", "program": "dft", "energy_above_hull_meV_per_atom": 37, "band_gap_eV": 3.75, "magnetic_order": "ferromagnetic", "kind_of_order_is_decided_in_this_method": false}, "notes_on_the_results": {"notes": ["With 2% less and more volume (steps of 0.02 in ln V), and the shape and atoms relaxed, in the same magnetic order, the pressure changes by +0.33 and −0.29 GPa, which is a bulk modulus of 15.5 GPa. Each 1% of volume changes a by 0.35%, b by 0.74% and c by −0.15%, and the angles too.", "The r²SCAN+U+rVV10 gap changes by −6 meV when squeezed and by +6 meV when stretched, so dE/d ln V is 0.31 eV and dE/dP is −20.3 meV per GPa.", "The least direct gap changes by −5 meV when squeezed and by +5 meV when stretched, so its dE/d ln V is 0.24 eV and its dE/dP is −15.6 meV per GPa.", "The integral of the spin density's size, which is 0.28 μB per atom, changes by −0.01% when squeezed and by +0.01% when stretched, so d ln m/d ln V is 0.01. The net moment doesn't change.", "A slope of under 1 eV in the volume is within the method's error, so even its sign is unsure.", "The remaining notes are on the crystal's structure and ground state.", "The crystal's relaxation moved far from the starting structure.", "The crystal lies 37 meV per atom above another structure of this formula, one built by analogy with a form of HgB₂F₈, in space group C2/c.", "The magnetic order is undecided, since the lowest states are too close to rank with confidence."]}, "run_times": {"this_property": ["r²SCAN+U+rVV10 relaxation in a fixed cell, 9 runs (11 atoms, 336 k-points, spin-polarised): from 11 s (1 step) to 30 s (5 steps) on 16 vCPUs (AMD EPYC), summing to 2.8 min.", "r²SCAN+U+rVV10 single point with band energies, 3 runs (11 atoms, 336 k-points, bands at 78 k-points, spin-polarised): 10 to 15 s each on 16 vCPUs (AMD EPYC), summing to 39 s.", "Together these used 55 vCPU-minutes."]}}